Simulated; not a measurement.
{"formula": "Ba3Ru2O9", "space_group": "R-3c", "property": "Raman spectrum", "method": {"name": "harmonic modes at Γ, from force constants by displacements in r²SCAN", "program": "The DFT code, with our own scripts for the modes and their symmetries", "known_error": "In our tests on 8 metals, half of 23 measured Raman lines were met within 2.1%, but three were 13 to 15% off."}, "notes": ["Only a few kinds of bond are examined in naming a mode's motion, so it may also stretch others.", "The lines' areas aren't calculated.", "Scattering by magnons is left out.", "The k-points can move a metal's low modes far: in our tests a denser mesh raised one by half in one metal, and made a large imaginary one real in another.", "The remaining notes are on the crystal's structure and ground state.", "Without a U, r²SCAN can turn an insulating oxide or halide with moments into a metal.", "r²SCAN can give a metal moments that are too large, or that the real one lacks, and can choose the wrong order."], "caution": "Some of these results are doubtful; see the notes after them.", "values": {"lines_allowed_by_symmetry": 20, "strongest_line_cm-1": null, "strongest_line_percent_of_area": null, "strongest_line_efficiency_1e-9_per_cm_per_sr": null, "total_efficiency_1e-9_per_cm_per_sr": null, "lines": [{"frequency_cm-1": 61, "symmetry": "Eg", "kinetic_energy_and_motion": "Ba 97%"}, {"frequency_cm-1": 74, "symmetry": "Eg", "kinetic_energy_and_motion": "Ba 58%, O 22%, Ru 20%"}, {"frequency_cm-1": 91, "symmetry": "A1g", "kinetic_energy_and_motion": "Ba 99%"}, {"frequency_cm-1": 96, "symmetry": "Eg", "kinetic_energy_and_motion": "Ba 85%"}, {"frequency_cm-1": 131, "symmetry": "Eg", "kinetic_energy_and_motion": "Ba 36%, O 34%, Ru 30%"}, {"frequency_cm-1": 143, "symmetry": "Eg", "kinetic_energy_and_motion": "Ru 51%, O 41%; turns Ru₂O₉ groups"}, {"frequency_cm-1": 166, "symmetry": "Eg", "kinetic_energy_and_motion": "O 70%, Ru 20%; bends Ru₂O₉ groups"}, {"frequency_cm-1": 193, "symmetry": "Eg", "kinetic_energy_and_motion": "O 88%; bends Ru₂O₉ groups"}, {"frequency_cm-1": 220, "symmetry": "A1g", "kinetic_energy_and_motion": "O 100%; bends Ru₂O₉ groups"}, {"frequency_cm-1": 233, "symmetry": "Eg", "kinetic_energy_and_motion": "O 93%; bends Ru₂O₉ groups"}, {"frequency_cm-1": 246, "symmetry": "Eg", "kinetic_energy_and_motion": "O 79%, Ru 20%; bends Ru₂O₉ groups"}, {"frequency_cm-1": 262, "symmetry": "A1g", "kinetic_energy_and_motion": "Ru 66%, O 33%; bends Ru₂O₉ groups"}, {"frequency_cm-1": 326, "symmetry": "A1g", "kinetic_energy_and_motion": "O 81%, Ru 19%; bends Ru₂O₉ groups"}, {"frequency_cm-1": 392, "symmetry": "Eg", "kinetic_energy_and_motion": "O 93%; bends Ru₂O₉ groups"}, {"frequency_cm-1": 434, "symmetry": "Eg", "kinetic_energy_and_motion": "O 95%; stretches Ru–O"}, {"frequency_cm-1": 455, "symmetry": "Eg", "kinetic_energy_and_motion": "O 97%; stretches Ru–O antisymmetrically"}, {"frequency_cm-1": 539, "symmetry": "A1g", "kinetic_energy_and_motion": "O 91%; stretches Ru–O symmetrically"}, {"frequency_cm-1": 606, "symmetry": "Eg", "kinetic_energy_and_motion": "O 87%; stretches Ru–O antisymmetrically"}, {"frequency_cm-1": 661, "symmetry": "Eg", "kinetic_energy_and_motion": "O 85%; stretches Ru–O antisymmetrically"}, {"frequency_cm-1": 762, "symmetry": "A1g", "kinetic_energy_and_motion": "O 95%; stretches Ru–O symmetrically"}], "optical_modes_by_where_symmetry_allows_them": {"Raman": "6A1g + 14Eg", "infrared": "7A2u + 13Eu", "neither Raman nor infrared": "6A1u + 8A2g"}}, "structure": {"cell": {"a": 10.013, "c": 13.894}, "sites": [["Ba", "18e", 0.3329, 0, 0.25], ["Ru", "12c", 0, 0, 0.1476], ["O", "18e", 0.853, 0, 0.25], ["O", "36f", 0.0003, 0.1613, 0.4126]], "relaxed_in": "r²SCAN", "starting_structure": "a calculated one from the Alexandria database"}, "ground_state": {"method": "r²SCAN", "program": "dft", "energy_above_hull_meV_per_atom": 0, "magnetic_order": "ferromagnetic"}, "notes_on_the_results": {"notes": ["In r²SCAN the crystal has no gap, so any laser would be in resonance.", "A separate calculation of its harmonic spectrum, by frozen waves, found no imaginary mode at its own wavevectors.", "The remaining notes are on the crystal's structure and ground state.", "The Ru ions lie on a symmetry axis and, by a rough count from the net moment, may have their d level partly filled. Uniform strains that split it led to no clearly lower state, but no run started from a Jahn–Teller distortion that alternates from ion to ion. So r²SCAN could have missed a gap that needs such a distortion, or an order of the orbitals or charges.", "The ground state leaves out spin–orbit coupling, which is strong on Ru, and can change or remove the moments, and with them the order and any gap."]}, "run_times": {"this_property": ["r²SCAN finite-difference Γ-point phonons with their ground state (28 atoms, 256 k-points, spin-polarised): 69 min on 16 vCPUs (AMD EPYC)."]}}